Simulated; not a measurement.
{"formula": "CaSc4Ni5", "space_group": "P4/mmm", "property": "electric field gradients and quadrupole couplings", "method": {"name": "r²SCAN", "program": "our DFT code", "known_error": "In our tests on 74 crystals, 83 quadrupole couplings of various elements lay typically 10% from the measured ones, and within 25% four times in five, though small ones can be far off."}, "notes": ["The gradients are for atoms at rest. Vzz is the tensor's principal value of largest size. A coupling is the size of eQVzz/h, for the isotope's tabulated quadrupole moment Q (Stone, IAEA, INDC(NDS)-0833, 2021). A site's number counts its element's sites in the structure's order."], "caution": "Some of these results are doubtful; see the notes after them.", "structure": {"cell": {"a": 3.183, "c": 16.135}, "sites": [["Ca", "1a", 0, 0, 0], ["Sc", "2g", 0, 0, 0.2104], ["Sc", "2g", 0, 0, 0.404], ["Ni", "1d", 0.5, 0.5, 0.5], ["Ni", "2h", 0.5, 0.5, 0.1274], ["Ni", "2h", 0.5, 0.5, 0.3103]], "relaxed_in": "r²SCAN", "starting_structure": "a calculated one from the Alexandria database"}, "values": {"sites": {"Ca": {"Vzz_1e21_V_per_m2": -3.18, "asymmetry": 0.0, "isotope": "43Ca", "quadrupole_coupling_size_MHz": 3.14, "highest_NQR_line_MHz": 0.673}, "Sc1": {"Vzz_1e21_V_per_m2": 0.94, "asymmetry": 0.0, "Vzz_axis": "along c", "isotope": "45Sc", "quadrupole_coupling_size_MHz": 5.02, "highest_NQR_line_MHz": 1.08}, "Sc2": {"Vzz_1e21_V_per_m2": 0.92, "asymmetry": 0.0, "Vzz_axis": "along c", "isotope": "45Sc", "quadrupole_coupling_size_MHz": 4.9, "highest_NQR_line_MHz": 1.05}, "Ni1": {"Vzz_1e21_V_per_m2": null}, "Ni2": {"Vzz_1e21_V_per_m2": -2.3, "asymmetry": 0.0, "isotope": "61Ni", "quadrupole_coupling_size_MHz": 9.0, "highest_NQR_line_MHz": 4.5}, "Ni3": {"Vzz_1e21_V_per_m2": -0.31, "asymmetry": 0.0, "isotope": "61Ni", "quadrupole_coupling_size_MHz": 1.23, "highest_NQR_line_MHz": 0.613}}}, "ground_state": {"method": "r²SCAN", "program": "our DFT code", "energy_above_hull_meV_per_atom": 58, "magnetic_order": "none"}, "notes_on_the_results": {"notes": ["In 10²¹ V/m², Vzz comes out as +0.1 (asymmetry 0.00) at Ni1. That isn't given as a value, since it changes much with the k-points.", "The gradient at Ni2 and Ni3 is less sure than the known error says. In our repeats of gradients over 0.3 × 10²¹ V/m² that passed our other checks, our DFT code's and VASP's sizes differed by over a quarter at 17 of 48 sites of Ni and 12 of 44 of Ir, against 4% of all others.", "At Ca, Ni2 and Ni3, a coarser mesh of k-points may change the gradient by up to a quarter, or by 0.04 × 10²¹ V/m² where it is small."]}, "run_times": {"this_property": ["Our DFT code, r²SCAN single point with electric field gradients (10 atoms, 2,592 k-points): 22 s on 16 vCPUs (AMD EPYC).", "Our DFT code, r²SCAN single point with electric field gradients (10 atoms, 1,176 k-points): 35 s on 4 vCPUs (AMD EPYC).", "Together these used 8.2 vCPU-minutes."]}}